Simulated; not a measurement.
{"formula": "Si2Te3", "space_group": "P-31m", "property": "one free layer's structure and bands, and the energy to peel it off the crystal", "method": {"name": "r²SCAN+rVV10", "program": "dft", "known_error": "In our tests its exfoliation energies lay within the wide scatter of measurements for three crystals and 35% under the one measurement for a fourth, and of gapless layers only graphene has been compared, whose work function it put 0.3 eV too low."}, "notes": ["The layer's values leave out spin–orbit coupling.", "The shortest contact between the crystal's layers is Te–Te.", "The layer was relaxed with about 14 Å of vacuum between its images, keeping its symmetry, and wasn't tested for distortions or unstable vibrations. Its cell is converged to about 0.3% by its stress, with any steps made between relaxations in fixed cells.", "The space group and the ground state are the bulk crystal's, as are the sizes of the errors in the later notes, though their warnings about the method hold for the layer too."], "caution": "Some of these results are doubtful; see the notes after them.", "values": {"exfoliation_energy_meV_per_Å2": 19.9, "exfoliation_energy_meV_per_atom": 79, "exfoliation_energy_from_a_better_stacking_meV_per_Å2": 20.8, "layer_band_gap_eV": 0.0, "layer_work_function_eV": 4.75, "layer_magnetic_order": "none", "layer_thickness_between_outermost_nuclei_Å": 3.63, "layer_strain_when_freed_percent": -0.2, "layer_spacing_in_the_crystal_Å": 7.11, "shortest_contact_between_layers_Å": 3.97}, "structure": {"free_layer": {"layer_group_in_its_standard_setting": "p-31m", "cell": {"a": 6.77, "b": 6.77, "gamma": 120.0}, "columns": ["element", "x", "y", "height_Å"], "atoms": [["Si", 0.0, 0.0, -1.142], ["Si", 0.3333, 0.6667, 0.0], ["Si", 0.6667, 0.3333, 0.0], ["Si", 0.0, 0.0, 1.142], ["Te", 0.0, 0.6425, -1.815], ["Te", 0.3575, 0.3575, -1.815], ["Te", 0.6425, 0.0, -1.815], ["Te", 0.0, 0.3575, 1.815], ["Te", 0.3575, 0.0, 1.815], ["Te", 0.6425, 0.6425, 1.815]], "relaxed_in": "r²SCAN+rVV10"}, "bulk_crystal": {"cell": {"a": 6.781, "c": 7.106}, "sites": [["Si", "2c", "1/3", "2/3", 0], ["Si", "2e", 0, 0, 0.1609], ["Te", "6k", 0.3569, 0, 0.744]], "relaxed_in": "r²SCAN+rVV10", "starting_structure": "a calculated one from the Alexandria database"}}, "ground_state": {"method": "r²SCAN+rVV10", "program": "dft", "energy_above_hull_meV_per_atom": 97, "magnetic_order": "none"}, "notes_on_the_results": {"notes": ["By an estimate from runs of rigid layers, the crystal would gain 0.9 meV/Å² by sliding its layers to another stacking.", "The remaining notes are on the crystal's structure and ground state.", "The crystal lies 97 meV per atom above another structure of this formula, one from our own calculations in space group P1."]}, "run_times": {"this_property": ["r²SCAN+rVV10 single point, 6 runs (10 atoms, 640 k-points): 7 to 21 s each on 16 vCPUs (AMD EPYC), summing to 80 s.", "r²SCAN+rVV10 single point, 2 runs (10 atoms, 64 k-points, cell with vacuum): 11 to 13 s each on 4 vCPUs (AMD EPYC).", "r²SCAN+rVV10 relaxation in a fixed cell, 3 runs (10 atoms, 64 k-points, cell with vacuum): from 7 s (5 steps) to 10 s (4 steps) on 16 vCPUs (AMD EPYC), summing to 25 s.", "r²SCAN+rVV10 single point with band energies (10 atoms, 64 k-points, bands at 54 k-points, cell with vacuum): 13 s on 16 vCPUs (AMD EPYC).", "Together these used 33 vCPU-minutes."]}}